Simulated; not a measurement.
{"formula": "Sr(H2PO4)2", "space_group": "P1", "property": "spin–orbit splittings at the band edges", "method": {"name": "r²SCAN with spin–orbit coupling", "program": "dft", "known_error": "In our tests on 11 semiconductors with no atom heavier than tellurium, r²SCAN's split-off energies were typically 5% under the measured ones (in Carrier and Wei, arXiv:cond-mat/0403409), while its gaps are usually too narrow, and its spin splittings have had only one test against measurement (Sakano et al., arXiv:1205.3005)."}, "notes": ["The bands, and so the gap, were made self-consistent with spin–orbit coupling, with no atom moved.", "Coordinates of k are in the reciprocal axes of the conventional cell.", "The remaining notes are on the crystal's structure and ground state.", "The gap in r²SCAN+rVV10 is typically 20 to 30% too narrow, by our tests."], "structure": {"cell": {"a": 5.755, "b": 7.629, "c": 8.209, "alpha": 108.67, "beta": 109.47, "gamma": 94.44}, "sites": [["Sr", "1a", 0, 0, 0], ["Sr", "1a", 0.3603, 0.6051, 0.8311], ["H", "1a", 0.04, 0.1701, 0.6454], ["H", "1a", 0.2023, 0.8244, 0.4341], ["H", "1a", 0.3289, 0.435, 0.1909], ["H", "1a", 0.4263, 0.2847, 0.4232], ["H", "1a", 0.6069, 0.9786, 0.486], ["H", "1a", 0.6953, 0.3234, 0.925], ["H", "1a", 0.7711, 0.6207, 0.347], ["H", "1a", 0.9369, 0.3185, 0.4085], ["P", "1a", 0.017, 0.5701, 0.1187], ["P", "1a", 0.3569, 0.0396, 0.725], ["P", "1a", 0.6744, 0.0472, 0.2666], ["P", "1a", 0.69, 0.5555, 0.5648], ["O", "1a", 0.0242, 0.6556, 0.3149], ["O", "1a", 0.1346, 0.7049, 0.0552], ["O", "1a", 0.1533, 0.393, 0.1008], ["O", "1a", 0.2159, 0.2137, 0.7345], ["O", "1a", 0.2291, 0.9011, 0.7792], ["O", "1a", 0.3383, 0.9499, 0.52], ["O", "1a", 0.4384, 0.1268, 0.2399], ["O", "1a", 0.4531, 0.4058, 0.5291], ["O", "1a", 0.6172, 0.5886, 0.374], ["O", "1a", 0.6303, 0.1306, 0.8471], ["O", "1a", 0.6708, 0.878, 0.109], ["O", "1a", 0.6924, 0.7249, 0.7219], ["O", "1a", 0.7393, 0.4735, 0.9827], ["O", "1a", 0.7554, 0.0145, 0.4585], ["O", "1a", 0.909, 0.1981, 0.3014], ["O", "1a", 0.9248, 0.4738, 0.5943]], "relaxed_in": "r²SCAN+rVV10", "starting_structure": "a guess, made by putting other elements into another crystal's structure, and relaxing or resizing it with learned potentials"}, "values": {"r²SCAN_gap_without_the_coupling_eV": 6.43, "r²SCAN_gap_with_the_coupling_eV": 6.43, "valence_top_at": "near k = (0.46, −0.5, 0.04)", "conduction_bottom_at": "Γ", "valence_spin_splitting_meV": 1, "valence_spin_splitting_coefficient_α_eV_Å": "under 0.05", "conduction_spin_splitting_meV": 0, "conduction_spin_splitting_coefficient_α_eV_Å": "under 0.05"}, "ground_state": {"method": "r²SCAN+rVV10", "program": "dft", "energy_above_hull_meV_per_atom": 0, "magnetic_order": "none"}, "notes_on_the_results": {"notes": ["Without the coupling, neither edge is a threefold level that lies clear of the other bands, so no split-off energy is given.", "Spins at the valence edge: the band's two branches lie within 1 meV of each other. Near the zone-boundary point k = (0.5, −0.5, 0) they have no splitting that is linear in k, or one with a coefficient under 0.05 eV Å. The fit gives about 0.005, which is too small to be resolved here.", "Spins at the conduction edge: the band's two branches lie within 1 meV of each other. Near Γ they have no splitting that is linear in k, or one with a coefficient under 0.05 eV Å."]}, "run_times": {"this_property": ["r²SCAN single point, 2 runs (30 atoms): 8 s (36 k-points) and 45 s (128 k-points) on 16 vCPUs (Intel Xeon).", "r²SCAN single point with band energies, 3 runs (30 atoms, 36 k-points): from 10 s (bands at 15 k-points) to 23 s (bands at 144 k-points) on 16 vCPUs, summing to 51 s.", "r²SCAN+SOC single point with band energies (30 atoms, 36 k-points, with a search for the band edges over many further k-points): 3.3 min on 16 vCPUs (Intel Xeon).", "Together these used 81 vCPU-minutes."]}}